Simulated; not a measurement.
{"formula": "Y2SiO5", "space_group": "P2_1/c", "property": "surface energy and band edges", "of": {"face": "(1 0 0)", "termination": "O, with YO at 0.18 Å beneath it as cut"}, "method": {"name": "r²SCAN on a slab, with HSE06 for the band edges that are marked so", "program": "dft", "known_error": "In our tests on ten faces, ionisation energies were on average 0.4 eV off in HSE06 and 0.8 in r²SCAN, and up to 1.1 and 1.7 too low (MgO), and seven faces' affinities 0.3 and 0.4 eV off on average, and up to 0.9 and 1.2; the surface energy is untested."}, "notes": ["The band edges are the crystal's own, and leave out the face's states in the gap.", "The cut breaks 17.4 Y–O (2.34 to 2.64 Å) bonds per nm², for the two new faces together.", "The slab is bare and stoichiometric. A learned potential (PET-OMat) chose its cut and starting positions, from which r²SCAN relaxed it, with its middle held. A reconstruction may have been missed.", "The remaining notes are on the crystal's structure and ground state.", "The gap in r²SCAN is typically 20 to 30% too narrow, by our tests."], "caution": "Some of these results are doubtful; see the notes after them.", "values": {"surface_energy_J_per_m2": 0.81, "ionisation_energy_eV": 6.17, "electron_affinity_eV": 0.77, "ionisation_energy_hse06_eV": 6.93, "electron_affinity_hse06_eV": 0.41, "gap_at_face_eV": 4.69, "filled_surface_states_above_valence_top_eV": 0.37, "empty_surface_states_below_conduction_bottom_eV": 0.34, "tensile_surface_stress_averaged_over_directions_N_per_m": 1.3, "outer_atoms_move_out_from_slab_middle_A": {"O": -0.08}}, "structure": {"cell": {"a": 9.051, "b": 6.872, "c": 6.689, "beta": 106.13}, "sites": [["Y", "4e", 0.0268, 0.1253, 0.2325], ["Y", "4e", 0.3763, 0.1394, 0.0621], ["Si", "4e", 0.2995, 0.5884, 0.0277], ["O", "4e", 0.1153, 0.6352, 0.9922], ["O", "4e", 0.1139, 0.119, 0.94], ["O", "4e", 0.292, 0.0713, 0.3404], ["O", "4e", 0.3747, 0.0487, 0.728], ["O", "4e", 0.3961, 0.7188, 0.5216]], "relaxed_in": "r²SCAN", "starting_structure": "a calculated one from the Open Quantum Materials Database", "slab": {"atoms": 96, "thickness_A": 26.1, "surface_cell": {"a": 6.69, "b": 6.87, "gamma": 90.0}}}, "ground_state": {"method": "r²SCAN", "program": "dft", "energy_above_hull_meV_per_atom": 12, "magnetic_order": "none"}, "notes_on_the_results": {"notes": ["The lowest of the face's empty states lies only 1.11 eV under the vacuum level, and so may reach well outside the face.", "The remaining notes are on the crystal's structure and ground state.", "The crystal lies 12 meV per atom above another structure of this formula, a measured one (COD 1542007) in space group C2/c."]}, "run_times": {"this_property": ["The learned potential PET-OMat, first guess at the structure, which DFT may not use (32 atoms): 13 s on 4 vCPUs (AMD EPYC).", "The learned potential PET-OMat, screening and relaxations of candidate slabs, 4 runs: from 5.7 min (at most 200 atoms, 1 face) to 19 min (at most 128 atoms, 15 faces) on 16 vCPUs (AMD EPYC), summing to 39 min.", "r²SCAN relaxation in a fixed cell, 6 runs (cell with vacuum): from 24 s (64 atoms, 9 k-points, 6 steps) to 57 s (96 atoms, 6 k-points, 6 steps) on 16 vCPUs (AMD EPYC), summing to 3.8 min.", "r²SCAN single point, 8 runs (cell with vacuum): from 13 s (64 atoms, 9 k-points) to 54 s (96 atoms, 9 k-points) on 16 vCPUs (AMD EPYC), summing to 3.7 min.", "r²SCAN single point, 4 runs: from 17 s (32 atoms, 3×3×3 k-mesh) to 49 s (64 atoms, 4 k-points, cell with vacuum) on 4 vCPUs (AMD EPYC), summing to 1.7 min.", "r²SCAN single point with band energies, 3 runs (96 atoms, 9 k-points, cell with vacuum): from 45 s (bands at 16 k-points) to 1.8 min (bands at 17 k-points) on 16 vCPUs (AMD EPYC), summing to 3.6 min.", "r²SCAN single point with band energies, 2 runs (32 atoms, bands at 1 k-point): 10 s (18 k-points) and 12 s (3×3×3 k-mesh) on 4 vCPUs (AMD EPYC).", "HSE06 single point with band energies (32 atoms, 18 k-points, bands at 2 k-points): 33 s on 16 vCPUs (AMD EPYC).", "HSE06 single point, 3 runs (64 atoms, 4 k-points, cell with vacuum): 15 to 48 min each on 16 vCPUs (AMD EPYC), summing to 79 min.", "Together these used 35 vCPU-hours.", "These runs were for 3 cuts of its faces together."]}}